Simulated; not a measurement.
{"material": "amorphous Zr₀.₈Si₀.₂O₂ on monolayer WS₂", "family": "amorphous insulators on monolayer channels", "design": {"channel": "WS2", "host": "Zr", "guest": "Si", "share": 0.2, "nitrogen": 0}, "what": "one periodic stack of amorphous Zr₀.₈Si₀.₂O₂ and monolayer WS₂, with two interfaces", "formula": "W12Zr32H8O84S24Si8", "method": "A stack is periodic, with one perfect trigonal prismatic sheet of 12 formula units between the two faces of a film of the insulator. The film was melted and quenched alone by the learned potential PET-MAD, with every mass set to 25 u, and four hydrogens on each face, which extra anions balance (two H₂O in an oxide). Restraints kept it within 21 Å, the anions apart, and each hydrogen on an anion near its face. That potential, with D3's dispersion, laid the sheet on the film and set the stack's height. Then r²SCAN+rVV10 relaxed its atoms for up to about eight steps at Γ, and r²SCAN at one other k-point lined up the sheet and the film's middle by the potentials at their atoms. The insulator's edges are medians over 6 cells of the glass alone, which PET-MAD quenched and r²SCAN relaxed. They are from PBE0 with 1/ε∞ of exact exchange, in one snapshot of PET-MAD's zero-point and 300 K vibrations. The sheet is cut from the 2H crystal, as r²SCAN+rVV10 relaxes that. Its edges are the free sheet's in HSE06, each moved as spin–orbit coupling moves r²SCAN's. The code is our DFT code, but for the crystal, the spin–orbit shifts and the glass's ε∞, which are VASP's.", "check_against_measurements": {"summary": "This method failed its check, against 20 barriers for holes by photoemission on MoS₂ and WS₂ of one or more layers. A change of insulator was 1.31 eV off (root mean square), where 0.5 was allowed and predicting no change gives 1.28. The values were 1.0 eV off, and the worst, one each of TiO₂ and ZnO, 2.5 eV. Three changes of channel on silica were 0.95 eV off, against 0.57. Six conduction edges by internal photoemission were from 0.4 eV too low to 1.4 eV too high. These figures are from before hydrogen was tethered to the anions in the melt. The channel's gap, which the barrier for electrons subtracts, is unchecked, as are the density, the permittivity and the bonds.", "properties": {}}, "caveats": ["The barriers rest on the dipoles of the film's faces, which the potential and the assumed amount of hydrogen set, and the standard errors leave that out. The potential feels no long-range field, and nothing keeps a film unpolarised. So a stack's barriers are for the film's middle, between faces whose own can differ by 2 eV. An insulator that is grown on a sheet may meet it quite differently, and its screening of the sheet's gap isn't included.", "A stack has a gap if r²SCAN gives it over 0.3 eV at its one k-point. The others are averaged in, and the mean is unsound if they are the majority.", "By our own rule, a cell is partly crystallised if its cations' strongest Bragg peak is over half a perfect crystal's. Glassy ones have 0.15 to 0.4 of it, and some lie between.", "The hybrid's gaps of these glasses can miss those of real films by about 2 eV either way. Silica's is 9.9 eV against a measured 8.9 (Afanas'ev and Stesmans, 2000).", "The quick quench leaves defects in some films, such as molecules of water, or silicon with under four anions."], "against_photoemission": "This very pair wasn't compared. In the check's ZrO₂ on monolayer WS₂, the barrier for holes is 0.57 eV below one group's measured value. This design may miss by another amount.", "this_stack": {"electron_barrier_ev": 1.569, "hole_barrier_ev": 2.44, "r2scan_gap_at_one_k_point_ev": 2.484}, "mean_of_all_stacks": {"electron_barrier_ev": 1.439, "hole_barrier_ev": 2.573, "percent_with_a_gap": 100.0}, "partly_crystallised": false, "strongest_bragg_peak_of_the_cations": 0.337, "closest_pair_across_without_hydrogen": {"atoms": "S–O", "angstrom": 2.99}, "hydrogens_on_no_anion": 0, "quench_ps": 14.1, "structure_from_learned_potential": {"lattice_angstrom": [[10.97, 0.0, 0.0], [-5.485, 9.5, 0.0], [0.0, 0.0, 25.413]], "sites_fractional": [["W", 0.1629, 0.6636, 0.0574], ["S", 0.8287, 0.3304, 0.9955], ["S", 0.8303, 0.3301, 0.118], ["W", 0.3297, 0.9969, 0.0571], ["S", 0.9961, 0.663, 0.9958], ["S", 0.9961, 0.6638, 0.1188], ["W", 0.163, 0.1645, 0.0568], ["S", 0.8288, 0.8295, 0.9958], ["S", 0.8312, 0.8326, 0.1191], ["W", 0.3291, 0.4962, 0.0581], ["S", 0.9964, 0.1637, 0.995], ["S", 0.9963, 0.1651, 0.1176], ["W", 0.4962, 0.8306, 0.058], ["S", 0.1648, 0.4981, 0.9957], ["S", 0.1618, 0.4965, 0.1189], ["W", 0.496, 0.3302, 0.0579], ["S", 0.1635, 0.9973, 0.9956], ["S", 0.1619, 0.9973, 0.1175], ["W", 0.6644, 0.6642, 0.0584], ["S", 0.3305, 0.3315, 0.9961], ["S", 0.3282, 0.3292, 0.1191], ["W", 0.8299, 0.9971, 0.057], ["S", 0.4971, 0.6633, 0.9981], ["S", 0.4962, 0.6641, 0.1196], ["W", 0.6629, 0.1633, 0.0571], ["S", 0.3305, 0.8302, 0.996], ["S", 0.3293, 0.831, 0.119], ["W", 0.8298, 0.4971, 0.0574], ["S", 0.4963, 0.164, 0.9961], ["S", 0.4965, 0.163, 0.1188], ["W", 0.9956, 0.8297, 0.057], ["S", 0.6628, 0.4971, 0.9966], ["S", 0.6636, 0.4967, 0.1194], ["W", 0.9966, 0.3308, 0.0564], ["S", 0.662, 0.9961, 0.9959], ["S", 0.6636, 0.9973, 0.1185], ["Zr", 0.8514, 0.3527, 0.7953], ["O", 0.9733, 0.5063, 0.5536], ["O", 0.6167, 0.8198, 0.7807], ["O", 0.1609, 0.0858, 0.7135], ["O", 0.467, 0.8454, 0.6853], ["Zr", 0.6481, 0.7338, 0.4476], ["O", 0.5791, 0.1025, 0.7059], ["O", 0.6346, 0.1397, 0.6062], ["O", 0.098, 0.5432, 0.4286], ["O", 0.4128, 0.3474, 0.5882], ["Zr", 0.7667, 0.0597, 0.4101], ["Zr", 0.9774, 0.9289, 0.4995], ["O", 0.4668, 0.9029, 0.567], ["Zr", 0.754, 0.2664, 0.6704], ["O", 0.239, 0.5524, 0.6771], ["Zr", 0.6654, 0.9701, 0.7264], ["O", 0.3411, 0.5565, 0.7697], ["O", 0.0704, 0.9288, 0.4289], ["Zr", 0.3782, 0.4359, 0.4162], ["Zr", 0.0853, 0.7454, 0.4222], ["O", 0.8448, 0.9772, 0.5538], ["O", 0.932, 0.5748, 0.806], ["Zr", 0.782, 0.8236, 0.6154], ["O", 0.6102, 0.2992, 0.4448], ["O", 0.6183, 0.849, 0.3774], ["Si", 0.6076, 0.8951, 0.3159], ["O", 0.6647, 0.7444, 0.6846], ["O", 0.8317, 0.933, 0.4444], ["O", 0.7545, 0.4041, 0.2369], ["O", 0.6593, 0.3952, 0.5401], ["O", 0.9547, 0.2893, 0.2966], ["Zr", 0.2095, 0.2559, 0.5383], ["O", 0.2993, 0.0672, 0.7955], ["O", 0.8287, 0.2041, 0.7365], ["O", 0.334, 0.2234, 0.3986], ["O", 0.1824, 0.3372, 0.3807], ["O", 0.7108, 0.8781, 0.2765], ["O", 0.8824, 0.4386, 0.3479], ["Zr", 0.1375, 0.9753, 0.6274], ["Zr", 0.6893, 0.0279, 0.5536], ["O", 0.3503, 0.3858, 0.4887], ["O", 0.9558, 0.3043, 0.6435], ["Zr", 0.4473, 0.9962, 0.6422], ["O", 0.48, 0.3181, 0.732], ["O", 0.9484, 0.8065, 0.5799], ["Zr", 0.099, 0.4901, 0.6098], ["Si", 0.2493, 0.9875, 0.2891], ["Zr", 0.6615, 0.5246, 0.7025], ["O", 0.0722, 0.7719, 0.5029], ["O", 0.3091, 0.9354, 0.4446], ["Si", 0.2749, 0.7438, 0.3099], ["Zr", 0.9782, 0.4022, 0.4833], ["Zr", 0.4541, 0.6684, 0.6567], ["O", 0.4426, 0.4038, 0.8413], ["O", 0.5196, 0.6696, 0.5088], ["O", 0.7987, 0.7152, 0.4911], ["O", 0.9284, 0.0728, 0.3551], ["O", 0.6193, 0.9286, 0.4806], ["Si", 0.4404, 0.7339, 0.5448], ["O", 0.6206, 0.3114, 0.3443], ["Zr", 0.9801, 0.1382, 0.6863], ["Zr", 0.8098, 0.803, 0.7727], ["O", 0.1457, 0.0142, 0.326], ["Zr", 0.3289, 0.2792, 0.6747], ["O", 0.444, 0.8165, 0.2995], ["Zr", 0.5001, 0.6074, 0.8221], ["Zr", 0.7549, 0.482, 0.3964], ["O", 0.0195, 0.0786, 0.2289], ["O", 0.9535, 0.9491, 0.657], ["O", 0.2582, 0.7746, 0.372], ["O", 0.1776, 0.0393, 0.5471], ["Zr", 0.8828, 0.0784, 0.2756], ["O", 0.3494, 0.1125, 0.648], ["O", 0.7677, 0.0242, 0.6524], ["O", 0.6029, 0.5464, 0.4075], ["Si", 0.5816, 0.4193, 0.5914], ["O", 0.0849, 0.1433, 0.4762], ["O", 0.7513, 0.2193, 0.5106], ["Zr", 0.4681, 0.15, 0.3861], ["Si", 0.6193, 0.2527, 0.5041], ["O", 0.6546, 0.2777, 0.8194], ["O", 0.3248, 0.6173, 0.5866], ["O", 0.1685, 0.8547, 0.7201], ["O", 0.2076, 0.8231, 0.2769], ["O", 0.7382, 0.732, 0.8507], ["Si", 0.2005, 0.4752, 0.7353], ["Zr", 0.2973, 0.9242, 0.5249], ["O", 0.4017, 0.0573, 0.3167], ["O", 0.0657, 0.4869, 0.7543], ["O", 0.7957, 0.4313, 0.7205], ["O", 0.4145, 0.636, 0.4153], ["O", 0.8638, 0.5084, 0.4667], ["O", 0.0976, 0.363, 0.5403], ["O", 0.4634, 0.492, 0.6731], ["O", 0.1666, 0.3158, 0.7203], ["Zr", 0.8703, 0.615, 0.539], ["Zr", 0.0643, 0.4245, 0.3554], ["Zr", 0.4689, 0.2621, 0.8055], ["O", 0.6954, 0.5915, 0.5976], ["Si", 0.1631, 0.9759, 0.7584], ["Zr", 0.1118, 0.1063, 0.3896], ["O", 0.7593, 0.1466, 0.23], ["O", 0.1932, 0.5762, 0.3049], ["O", 0.3322, 0.7501, 0.4998], ["O", 0.582, 0.7865, 0.5923], ["Zr", 0.4248, 0.8305, 0.4268], ["O", 0.6927, 0.0711, 0.3247], ["O", 0.6264, 0.3632, 0.643], ["O", 0.4693, 0.1244, 0.5218], ["O", 0.8637, 0.6976, 0.7126], ["O", 0.1502, 0.1935, 0.6232], ["O", 0.908, 0.2655, 0.4212], ["O", 0.9362, 0.3026, 0.8522], ["O", 0.242, 0.8716, 0.6052], ["O", 0.2547, 0.0602, 0.232], ["O", 0.4355, 0.6687, 0.8818], ["O", 0.5639, 0.0421, 0.4094], ["O", 0.0177, 0.8917, 0.7913], ["Zr", 0.7601, 0.2881, 0.2924], ["O", 0.9128, 0.6777, 0.3828], ["O", 0.0194, 0.5912, 0.6508], ["Zr", 0.0126, 0.6431, 0.7239], ["O", 0.8657, 0.9991, 0.7454], ["O", 0.6452, 0.5836, 0.7731], ["H", 0.1062, 0.0759, 0.2237], ["H", 0.2824, 0.0255, 0.2023], ["H", 0.7956, 0.1975, 0.1975], ["H", 0.7268, 0.4406, 0.2079], ["H", 0.0182, 0.3126, 0.8693], ["H", 0.8773, 0.6056, 0.8258], ["H", 0.4419, 0.6964, 0.9178], ["H", 0.7655, 0.7983, 0.8792]]}, "structure_after_r2scan": {"lattice_angstrom": [[10.97, 0.0, 0.0], [-5.485, 9.5, 0.0], [0.0, 0.0, 25.413]], "sites_fractional": [["W", 0.1689, 0.6384, 0.0475], ["S", 0.8354, 0.3055, 0.9857], ["S", 0.8361, 0.305, 0.1091], ["W", 0.3359, 0.9724, 0.0475], ["S", 0.0021, 0.6383, 0.9858], ["S", 0.0027, 0.6389, 0.1094], ["W", 0.1691, 0.139, 0.0475], ["S", 0.8352, 0.805, 0.9862], ["S", 0.8368, 0.8066, 0.1096], ["W", 0.3361, 0.472, 0.048], ["S", 0.0025, 0.1388, 0.9854], ["S", 0.0023, 0.1395, 0.1089], ["W", 0.5029, 0.8049, 0.0478], ["S", 0.1701, 0.4724, 0.9857], ["S", 0.1686, 0.4718, 0.1093], ["W", 0.5022, 0.3053, 0.0479], ["S", 0.1691, 0.9722, 0.9857], ["S", 0.1688, 0.9719, 0.109], ["W", 0.6694, 0.6388, 0.0484], ["S", 0.336, 0.3058, 0.9859], ["S", 0.3352, 0.3049, 0.1097], ["W", 0.8358, 0.9724, 0.0475], ["S", 0.5038, 0.6378, 0.9867], ["S", 0.5024, 0.6386, 0.1101], ["W", 0.6689, 0.1384, 0.0475], ["S", 0.3361, 0.8055, 0.9861], ["S", 0.3357, 0.8053, 0.1093], ["W", 0.8359, 0.4721, 0.0478], ["S", 0.5025, 0.1393, 0.9858], ["S", 0.5024, 0.1384, 0.1095], ["W", 0.0025, 0.8052, 0.0475], ["S", 0.6691, 0.4724, 0.9862], ["S", 0.6693, 0.4716, 0.1098], ["W", 0.0026, 0.3056, 0.0472], ["S", 0.6687, 0.9716, 0.9857], ["S", 0.6693, 0.9719, 0.1094], ["Zr", 0.8488, 0.3593, 0.798], ["O", 0.9724, 0.5137, 0.5563], ["O", 0.6158, 0.8286, 0.7836], ["O", 0.1595, 0.093, 0.7168], ["O", 0.4653, 0.8519, 0.6882], ["Zr", 0.6462, 0.7403, 0.4517], ["O", 0.5779, 0.1113, 0.7086], ["O", 0.6323, 0.1462, 0.6093], ["O", 0.0983, 0.5463, 0.4311], ["O", 0.4118, 0.3519, 0.5904], ["Zr", 0.7663, 0.0656, 0.412], ["Zr", 0.9757, 0.9359, 0.5022], ["O", 0.465, 0.9091, 0.5703], ["Zr", 0.7523, 0.2734, 0.673], ["O", 0.2366, 0.5547, 0.6792], ["Zr", 0.6639, 0.9777, 0.7291], ["O", 0.3459, 0.5669, 0.7695], ["O", 0.0646, 0.9312, 0.4312], ["Zr", 0.3774, 0.4421, 0.4181], ["Zr", 0.0788, 0.7458, 0.4258], ["O", 0.8423, 0.9836, 0.5567], ["O", 0.9314, 0.582, 0.8095], ["Zr", 0.7812, 0.8313, 0.6188], ["O", 0.6122, 0.3063, 0.4472], ["O", 0.617, 0.8542, 0.3803], ["Si", 0.6051, 0.8995, 0.3189], ["O", 0.6647, 0.7537, 0.6881], ["O", 0.8294, 0.9402, 0.4476], ["O", 0.7601, 0.4119, 0.2394], ["O", 0.6592, 0.4022, 0.5427], ["O", 0.9514, 0.2918, 0.2993], ["Zr", 0.2094, 0.2633, 0.5408], ["O", 0.297, 0.0771, 0.7998], ["O", 0.8275, 0.2113, 0.7391], ["O", 0.3321, 0.2268, 0.4018], ["O", 0.1824, 0.3417, 0.382], ["O", 0.7082, 0.8827, 0.2792], ["O", 0.8799, 0.4405, 0.351], ["Zr", 0.1357, 0.9847, 0.6301], ["Zr", 0.6864, 0.0335, 0.5566], ["O", 0.3487, 0.3914, 0.4906], ["O", 0.9538, 0.3111, 0.6463], ["Zr", 0.4453, 0.0026, 0.6455], ["O", 0.4776, 0.3261, 0.7365], ["O", 0.9471, 0.8146, 0.5831], ["Zr", 0.0968, 0.4965, 0.6126], ["Si", 0.2488, 0.9942, 0.2907], ["Zr", 0.6612, 0.5305, 0.7062], ["O", 0.0717, 0.7811, 0.5066], ["O", 0.3061, 0.9392, 0.4478], ["Si", 0.2712, 0.7491, 0.3133], ["Zr", 0.9777, 0.4083, 0.4862], ["Zr", 0.452, 0.6738, 0.6605], ["O", 0.4413, 0.4163, 0.8457], ["O", 0.5164, 0.6734, 0.5123], ["O", 0.7983, 0.722, 0.4937], ["O", 0.9258, 0.077, 0.3576], ["O", 0.6145, 0.9309, 0.4841], ["Si", 0.4386, 0.7396, 0.5483], ["O", 0.619, 0.3173, 0.3466], ["Zr", 0.9792, 0.1468, 0.6896], ["Zr", 0.8077, 0.8109, 0.7753], ["O", 0.145, 0.0217, 0.3273], ["Zr", 0.3289, 0.2858, 0.6782], ["O", 0.4409, 0.8205, 0.303], ["Zr", 0.499, 0.6185, 0.8255], ["Zr", 0.7533, 0.4887, 0.3984], ["O", 0.0181, 0.086, 0.23], ["O", 0.9525, 0.9572, 0.6604], ["O", 0.2538, 0.7802, 0.3751], ["O", 0.1765, 0.0473, 0.5501], ["Zr", 0.8806, 0.0821, 0.2772], ["O", 0.348, 0.1191, 0.652], ["O", 0.7651, 0.0309, 0.6549], ["O", 0.602, 0.5523, 0.411], ["Si", 0.581, 0.4265, 0.5941], ["O", 0.0847, 0.1497, 0.4787], ["O", 0.7495, 0.2256, 0.5136], ["Zr", 0.4673, 0.156, 0.3887], ["Si", 0.6179, 0.2589, 0.5068], ["O", 0.6533, 0.2887, 0.8226], ["O", 0.323, 0.6244, 0.5903], ["O", 0.1677, 0.862, 0.725], ["O", 0.2063, 0.8293, 0.2794], ["O", 0.7336, 0.7387, 0.8537], ["Si", 0.2002, 0.4821, 0.7381], ["Zr", 0.2943, 0.9302, 0.5279], ["O", 0.4007, 0.064, 0.3191], ["O", 0.0671, 0.496, 0.7578], ["O", 0.7943, 0.438, 0.724], ["O", 0.4135, 0.642, 0.4186], ["O", 0.8704, 0.5232, 0.468], ["O", 0.0971, 0.3703, 0.5431], ["O", 0.4655, 0.4985, 0.6745], ["O", 0.1644, 0.3216, 0.7245], ["Zr", 0.8707, 0.6238, 0.5424], ["Zr", 0.062, 0.4275, 0.3581], ["Zr", 0.4665, 0.2714, 0.8106], ["O", 0.6955, 0.5985, 0.6003], ["Si", 0.1615, 0.9847, 0.7622], ["Zr", 0.1105, 0.11, 0.3918], ["O", 0.7556, 0.1487, 0.2321], ["O", 0.1894, 0.5813, 0.3082], ["O", 0.3303, 0.7563, 0.5032], ["O", 0.5799, 0.7918, 0.5959], ["Zr", 0.4222, 0.8363, 0.4303], ["O", 0.6908, 0.0756, 0.3275], ["O", 0.625, 0.3696, 0.6459], ["O", 0.4678, 0.1307, 0.5243], ["O", 0.8624, 0.7046, 0.7164], ["O", 0.1496, 0.2013, 0.6266], ["O", 0.9087, 0.2698, 0.4248], ["O", 0.9324, 0.3042, 0.8536], ["O", 0.2403, 0.8801, 0.6084], ["O", 0.2549, 0.0656, 0.2332], ["O", 0.4258, 0.6893, 0.8796], ["O", 0.5621, 0.0467, 0.4121], ["O", 0.0149, 0.9008, 0.7946], ["Zr", 0.7583, 0.2921, 0.2946], ["O", 0.912, 0.683, 0.3837], ["O", 0.0186, 0.5978, 0.6547], ["Zr", 0.013, 0.6516, 0.7278], ["O", 0.8635, 0.0066, 0.748], ["O", 0.6403, 0.5929, 0.7754], ["H", 0.1048, 0.0838, 0.2247], ["H", 0.2834, 0.0308, 0.2037], ["H", 0.7895, 0.1968, 0.1988], ["H", 0.7392, 0.4489, 0.2087], ["H", 0.0096, 0.3038, 0.8709], ["H", 0.8819, 0.6154, 0.8311], ["H", 0.4063, 0.7536, 0.8983], ["H", 0.7628, 0.8054, 0.8823]]}, "definitions": "The barrier for holes is the channel's valence edge less the insulator's, and that for electrons is the insulator's conduction edge less the channel's. By our own rule, the glass's valence edge passes over one filled level for every 20 anions, which in oxides usually puts it 0.2 to 0.7 eV under the highest, and with nitrogen can put it further. Its conduction edge passes over up to as many empty levels that are spread over fewer than ten atoms.", "run_times": ["r²SCAN and HSE06 on the channel in our DFT code, 2 runs (3 to 12 atoms): 22 to 28 s each on 16 vCPUs (AMD EPYC, Intel Xeon).", "melt, quench and vibrations of the glass with PET-MAD, 6 runs (105 atoms): 1,976 to 2,163 s each on 4 vCPUs (AMD EPYC).", "r²SCAN relaxation of the glass in our DFT code, 6 runs (105 atoms): 172 to 545 s each on 16 vCPUs (AMD EPYC, Intel Xeon).", "levels of the glass in our DFT code, once with HSE06 and twice with dielectric-dependent PBE0, 6 runs (105 atoms): 219 to 463 s each on 16 vCPUs (AMD EPYC, Intel Xeon).", "melt and quench of the film with PET-MAD, 16 runs (132 atoms): 818 to 2,270 s each on 4 vCPUs (AMD EPYC, Intel Xeon).", "relaxation of the sheet on the film with PET-MAD and D3, 16 runs (168 atoms): 542 to 811 s each on 4 vCPUs (AMD EPYC).", "r²SCAN+rVV10 relaxation of the stack in our DFT code, 16 runs (168 atoms): 67 to 172 s each on 16 vCPUs (AMD EPYC, Intel Xeon)."]}